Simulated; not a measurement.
{"formula": "LaMn3Si2", "space_group": "C2/m", "property": "magnetic ordering temperature, exchange couplings and magnons", "method": {"name": "r²SCAN linear response, with a classical Monte Carlo", "program": "The DFT code and UppASD 6.0.2"}, "notes": ["These values belong to the calculated collinear order, which may well not be the real one, and another order would have others.", "The spins are turned slightly, with all the electrons free to relax, and the energy is mapped on E = −Σ J e·e over pairs of unit vectors, so a positive J favours parallel spins.", "The model leaves out anisotropy, which can hold a collinear order against a small gain.", "The Curie–Weiss temperature is much rougher than an ordering temperature, and can have the wrong sign where couplings compete.", "A coupling's neighbours are the number of such pairs that an atom of its first site has, on average.", "An element's sites are numbered as they come in the structure.", "The remaining notes are on the crystal's structure and ground state.", "r²SCAN can give a metal moments that are too large, or that the real one lacks, and can choose the wrong order.", "r²SCAN's large moments on Mn made several metals' volumes over 5% too large in our tests."], "caution": "Some of these results are doubtful; see the notes after them.", "values": {"neel_temperature_K": null, "mean_field_temperature_K": null, "curie_weiss_temperature_K": 114, "model_keeps_the_order": false, "magnon_bandwidth_meV": null, "mean_spins_with_what_they_induce_μB": {"Mn1": 3.45, "Mn2": 3.43, "Mn3": 3.44}, "chief_couplings": [{"pair": "Mn2–Mn3", "distance_Å": 2.59, "neighbours": 1, "spins": "opposed", "J_meV": -53.4}, {"pair": "Mn2–Mn3", "distance_Å": 4.81, "neighbours": 2, "spins": "opposed", "J_meV": 36.5}, {"pair": "Mn2–Mn3", "distance_Å": 6.89, "neighbours": 2, "spins": "opposed", "J_meV": 18.0}, {"pair": "Mn1–Mn1", "distance_Å": 2.65, "neighbours": 1, "spins": "opposed", "J_meV": 273.7}, {"pair": "Mn1–Mn1", "distance_Å": 5.3, "neighbours": 1, "spins": "opposed", "J_meV": -52.5}, {"pair": "Mn1–Mn3", "distance_Å": 2.73, "neighbours": 2, "spins": "opposed", "J_meV": -8.7}, {"pair": "Mn1–Mn3", "distance_Å": 2.85, "neighbours": 2, "spins": "parallel", "J_meV": -162.0}, {"pair": "Mn2–Mn2", "distance_Å": 2.78, "neighbours": 2, "spins": "opposed", "J_meV": -28.9}, {"pair": "Mn3–Mn3", "distance_Å": 2.78, "neighbours": 1, "spins": "opposed", "J_meV": 104.7}, {"pair": "Mn1–Mn2", "distance_Å": 2.89, "neighbours": 2, "spins": "opposed", "J_meV": 53.5}]}, "structure": {"cell": {"a": 15.463, "b": 4.052, "c": 7.628, "beta": 115}, "sites": [["La", "4i", 0.152, 0, 0.0656], ["Mn", "4i", 0.0369, 0, 0.372], ["Mn", "4i", 0.3176, 0, 0.548], ["Mn", "4i", 0.4127, 0, 0.3383], ["Si", "4i", 0.1906, 0, 0.6747], ["Si", "4i", 0.4792, 0, 0.8274]], "relaxed_in": "r²SCAN", "starting_structure": "a calculated one from the Alexandria database"}, "ground_state": {"method": "r²SCAN", "program": "dft", "energy_above_hull_meV_per_atom": 38, "magnetic_order": "antiferromagnetic"}, "notes_on_the_results": {"notes": ["With all its spins parallel, the crystal lies 130 meV per spin above this order in r²SCAN, which is far more than in the model. So its spins don't follow the model, and none of these values can be relied on.", "In this calculation it is a metal.", "All of one atom's couplings add up to: Mn1 −622, Mn2 −31.3, Mn3 −275 meV. In such a sum each counts as positive where it favours this order. The model fades them out between 12 and 24 Å, and each sum is of the faded ones, though the chief couplings are given whole. Couplings that aren't listed change these sums markedly. In the model, parallel spins lie 170 meV per spin below this order, with the structure held.", "Cooled in UppASD, the model ends in a spiral or canted state, 430 meV per spin below this order. In that state the Mn1–Mn1 pairs at 2.65 Å that are opposed in this order have a mean cosine of +1.00, and the Mn1–Mn3 pairs at 2.85 Å that are parallel in this order have a mean cosine of −0.59.", "In a classical Monte Carlo (UppASD) the cooled state orders at 1570 K, against 2660 K in mean field. Since that state isn't the collinear order that was calculated, neither of its temperatures is given as a value. Couplings from small turns may not hold so far from the calculated order, so they suggest only that turning some spins would lower it.", "The response is on a k-mesh of 432 points, with a smearing of 0.1 eV.", "A metal's distant couplings converge slowly. In our test on 142 metals of up to 16 atoms, by the force theorem, a k-mesh 1.5 times as fine, with the couplings faded out by 36 Å, changed the mean-field temperature by a median 1%. It changed those stiffnesses and magnon speeds that we would give as values by a median 3%, and one in ten by over 14%, and it reversed the order's stability against small turns in 9 of the metals."]}, "run_times": {"this_property": ["r²SCAN single point (12 atoms, 80 k-points, spin-polarised, light settings): 68 s on 4 vCPUs (Intel Xeon).", "r²SCAN single point with exchange couplings (12 atoms, 432 k-points, spin-polarised): 35 min on 16 vCPUs (Intel Xeon).", "UppASD, classical Heisenberg Monte Carlo temperature scan with the model's ground state (6 spins and 4,868 couplings per cell, supercells of some thousands of spins): 13 min on 4 vCPUs (AMD EPYC).", "Together these used 10 vCPU-hours."]}}